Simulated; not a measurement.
{"what": "The passage of one Sb atom through monolayer 1H-NbS₂ with one S vacancy in the upper face.", "series": ["Metals through monolayer 1H-NbS₂ with one S vacancy in the upper face (the metal changes)", "Sb through openings in monolayer 1H-NbS₂ (the opening changes)", "Sb through sheets with one chalcogen vacancy in the upper face (the sheet changes)"], "method": "Plane-wave PAW DFT in our DFT code, with a smooth cutoff about 330 eV, Gaussian smearing of 0.1 eV, a dipole correction and a search for lower electronic states at each minimum and top. Structures, and every value that names no other method, are from rev-vdW-DF2 on a shifted 2×2 k-mesh, at its own lattice constant. The values of r²SCAN+rVV10, RPBE are single points at those structures, and not their own minima or saddles. RPBE has no dispersion. In our tests r²SCAN+rVV10 made cells of this sheet magnetic with no guest, which is probably false and makes that method's values noisy. Each value under energies includes the change that rev-vdW-DF2 gave on a shifted 4×4 k-mesh. The periodic cell is neutral, with one guest, and the sheet free-standing, with no substrate, metal film or field. Energies are static, with no zero-point or thermal terms, and with collinear spin and no spin–orbit coupling.", "search": "The learned potential PET-MAD-S 1.6 proposed the structures: it dropped the atom on up to ten spots of each face (or of one, where they're alike) and put it at 16 random places in the sheet, all within 2.5 Å of the defect's middle, and relaxed 14 ways through, of which 3 had their minima relaxed in DFT. The minima and tops given here were then relaxed in rev-vdW-DF2, with every atom free and the cell fixed, the tops by a climbing elastic band. The atom was also dropped into the widest channel in rev-vdW-DF2 itself. The path is the lowest over all those hops, which may be joined through copies by symmetry. Hops that looked far lower than the highest weren't climbed. No path was tried on which the atom stays behind in place of one of the sheet's, so a lower route may exist.", "lab_check": "The barriers are unchecked, as we found no measured one for a metal's passage through a known opening. Against related measurements, mostly on supported sheets or bulk crystals, r²SCAN+rVV10 missed two of our marks. Taking a top under the free atom's energy plus 0.3 eV as passable, it gave 4 of 5 reported outcomes (3 of them inferred with DFT's help), but not the only one that was blocked, Au at bilayer silica. For K on graphene it gave a binding 46% (0.46 eV) stronger, and a height just over 7% lower, than those on graphite, against marks of 25% and 7%. It met our marks on 6 bond lengths in graphene's holes (1.2% off on average; 4 are EXAFS fits of N-doped carbon powders) and on adatoms' sites and magnetism (5 of 6 right, but not Co's site).", "known_errors": "The search can miss a lower path or minimum. A second one, with other random starts and twice the effort, moved 5 of 58 random cases' barriers by over 0.1 eV: one down by 0.4 eV (53%), and four up by 8 to 14%. Another learned potential led DFT to a barrier over 0.1 eV lower in 2 of 27 (by 4 to 5%), and to such a deeper minimum in 1 of 28 (by 7% of its binding). Cells about twice as large moved 10 barriers by 0.05 eV on average (1.5% of their mean, but 45% of the smallest), and their binding energies by up to 7%, though the cases that depend most on the k-mesh weren't among them. In 4 cases VASP, on the same structures, differed by up to 0.02 eV in the barrier (at most 8%) and up to 0.13 eV in the binding energy (29% of that one).", "definitions": "A minimum counts if the guest has pulled none of the sheet's atoms from its place and lies within 3.3 Å of the defect's axis, or else only where no other was found. A landing is the lowest such one that an atom dropped from that side relaxed into, which can lie within the sheet, or at which the proposed paths stopped at over 2.1 Å from the middle on that side, if the way from there has the same top. A barrier is the path's top over that landing, so it leaves out the energy to get away again afterwards. The binding energy is the free atom's and the empty sheet's, less that of the deepest minimum that counts, which needn't lie on the path. A height is over the sheet's middle plane, as that lies about the atom. The solid metal is rhombohedral Sb.", "empty_sheet": {"cell": "Nb16S31", "unstrained_lattice_constant_A": 3.332, "faces_are_alike": false, "widest_straight_channel_radius_to_the_nuclei_A": 1.91, "cell_moment_muB": {"rev-vdW-DF2": 0.0, "r²SCAN+rVV10": 0.02, "RPBE": 0.0}, "work_function_of_the_upper_face_eV": 6.08, "about": "This is the lowest form that was found from starts near the plain cut. One whose atoms have hopped to other sites could be lower.", "largest_move_as_the_opening_relaxed_A": 0.56}, "free_atom_moment_muB": {"rev-vdW-DF2": 3.0, "r²SCAN+rVV10": 3.0, "RPBE": 3.0}, "energies": {"barrier_from_above_eV": {"rev-vdW-DF2": 3.9, "r²SCAN+rVV10": 4.0, "RPBE": 4.1}, "barrier_from_below_eV": {"rev-vdW-DF2": 3.81, "r²SCAN+rVV10": 3.82, "RPBE": 3.93}, "binding_energy_eV": {"rev-vdW-DF2": 2.96, "r²SCAN+rVV10": 2.73, "RPBE": 2.14}, "top_over_the_free_atom_eV": {"rev-vdW-DF2": 0.93, "r²SCAN+rVV10": 1.27, "RPBE": 1.96}, "deepest_minimum_over_the_solid_metal_eV": {"rev-vdW-DF2": -0.04}, "top_over_the_solid_metal_eV": {"rev-vdW-DF2": 3.86}, "deepest_minimum_over_an_adatom_on_the_perfect_sheet_eV": {"rev-vdW-DF2": -0.02, "r²SCAN+rVV10": -0.44, "RPBE": -0.1}, "top_over_an_adatom_on_the_perfect_sheet_eV": {"rev-vdW-DF2": 3.88, "r²SCAN+rVV10": 3.56, "RPBE": 4.0}}, "agreement": {"barrier_from_above": "The 3 functionals span 0.20 eV (5% of rev-vdW-DF2's value), and agree on the sign.", "binding_energy": "The 3 functionals span 0.82 eV (28% of rev-vdW-DF2's value), and agree on the sign.", "top_over_the_free_atom": "The 3 functionals span 1.03 eV (111% of rev-vdW-DF2's value), and agree on the sign."}, "rates": {"about": "log₁₀ of the passages a second of an atom at the upper landing, by Arrhenius's law with an assumed, and not calculated, attempt frequency of 10¹³ per second. It leaves out getting away on the far side, and the atom's leaving by easier ways.", "at_100_C": {"rev-vdW-DF2": -39.7, "r²SCAN+rVV10": -41.0, "RPBE": -42.4, "spread_in_decades": 2.7}, "at_400_C": {"rev-vdW-DF2": -16.2, "r²SCAN+rVV10": -16.9, "RPBE": -17.7, "spread_in_decades": 1.5}}, "landing_from_above": {"height_A": 2.36, "nearest_neighbours_A": {"S": [2.65, 2.65], "Nb": [2.94, 2.94]}, "guest_hirshfeld_moment_muB": 0.0, "guest_bader_charge_e": 0.45, "largest_move_of_a_sheet_atom_A": 0.54, "cell_moment_muB": {"rev-vdW-DF2": 0.0, "r²SCAN+rVV10": 2.41, "RPBE": 0.63}, "work_function_of_the_upper_face_eV": 5.84}, "landing_from_below": {"height_A": -2.24, "nearest_neighbours_A": {"Nb": [2.98, 2.98, 2.99]}, "guest_hirshfeld_moment_muB": 0.0, "guest_bader_charge_e": 0.16, "largest_move_of_a_sheet_atom_A": 2.62, "cell_moment_muB": {"rev-vdW-DF2": 0.0, "r²SCAN+rVV10": 5.51, "RPBE": 0.0}, "work_function_of_the_upper_face_eV": 6.18}, "top_of_the_path": {"height_A": 0.65, "nearest_neighbours_A": {"S": [2.47], "Nb": [2.66, 2.69, 2.7]}, "guest_hirshfeld_moment_muB": 0.0, "guest_bader_charge_e": 0.0, "sheet_bonds_opened": ["Nb–S from 2.38 to 3.75 Å", "Nb–S from 2.38 to 4.10 Å"], "largest_move_of_a_sheet_atom_A": 1.14, "cell_moment_muB": {"rev-vdW-DF2": 0.0, "r²SCAN+rVV10": 2.69, "RPBE": 1.17}, "work_function_of_the_upper_face_eV": 5.82, "energy_of_bending_the_sheet_alone_eV": 5.02}, "path": {"about": "From above to below, in rev-vdW-DF2, without the finer mesh. Energies count from the landing from above, and the images' include the smearing's entropy.", "steps": [{"minimum_eV": 0.0, "height_A": 2.36, "nearest_neighbours_A": {"S": [2.65, 2.65], "Nb": [2.94, 2.94]}}, {"hop": "climbed", "top_eV": "at one of its ends", "images_height_A": [2.36, 2.34, 2.32, 2.29, 2.29], "images_eV": [0.01, 0.01, 0.05, 0.08, 0.09], "images_cell_moment_muB": [0.0, 0.0, 0.0, 0.0, 0.0]}, {"minimum_eV": 0.07, "height_A": 2.29, "nearest_neighbours_A": {"Nb": [2.98, 2.98, 2.99]}}, {"hop": "climbed", "top_eV": 3.92, "images_height_A": [2.29, 1.96, 1.26, 0.94, 0.65, 0.11, -1.07, -1.8, -2.3], "images_eV": [0.09, 0.65, 1.7, 2.66, 3.91, 3.73, 3.57, 3.15, 2.79], "images_cell_moment_muB": [0, 0, 0, 0, 0, 0, 0, 0, 0]}, {"minimum_eV": 2.79, "height_A": -2.3, "nearest_neighbours_A": {"S": [2.39], "Nb": [2.95, 2.97]}}, {"hop": "climbed", "top_eV": 3.12, "images_height_A": [-2.3, -2.34, -2.46, -2.56, -2.73, -2.89, -2.97, -3.02, -3.02], "images_eV": [2.79, 2.89, 3.12, 2.76, 2.56, 1.91, 1.17, 0.85, 0.76], "images_cell_moment_muB": [0, 0, 0, 0, 0, 0, 0, 0, 0]}, {"minimum_eV": 0.76, "height_A": -3.02, "nearest_neighbours_A": {"S": [2.54, 2.54, 2.58], "Nb": [3.0]}}, {"hop": "not climbed, as it looked far lower than the highest"}, {"minimum_eV": 0.07, "height_A": -2.24, "nearest_neighbours_A": {"Nb": [2.98, 2.98, 2.99]}}], "crosses_this_far_from_the_axis_A": 0.2, "higher_paths_tops_eV": [4.04, 4.31]}, "structures": {"about": "Cartesian positions in Å, from rev-vdW-DF2, of the guest and of 24 of the sheet's atoms about its way.", "cell": [[13.329, 0.0, 0.0], [-6.664, 11.543, 0.0], [0.0, 0.0, 17.0]], "empty": ["Nb -1.89 1.09 -0.05", "S 0.00 0.00 -1.00", "Nb -3.37 3.80 0.00", "S -1.65 2.89 1.57", "S -1.70 2.93 -1.62", "Nb 1.61 -4.82 0.00", "Nb 0.01 -2.19 -0.06", "S 1.67 -2.87 1.56", "S 1.69 -2.93 -1.63", "Nb 1.90 1.09 -0.06", "S 3.32 -0.01 1.56", "S 3.38 0.00 -1.63", "Nb 0.00 3.83 -0.02", "S 1.65 2.88 1.57", "S 1.69 2.93 -1.63", "Nb 3.33 -1.92 -0.03", "Nb 4.98 1.02 0.00", "Nb 3.37 3.80 0.00", "Nb -4.98 1.02 0.00", "S -3.33 -0.01 1.57", "S -3.38 0.00 -1.62", "Nb -3.31 -1.92 -0.02", "S -1.67 -2.87 1.57", "S -1.69 -2.93 -1.63"], "landing_from_above": ["Sb 0.00 0.94 2.32", "Nb -1.65 1.01 -0.12", "S 0.00 -0.06 -1.54", "Nb -3.34 3.82 0.03", "S -1.63 2.90 1.63", "S -1.69 2.92 -1.59", "Nb 1.62 -4.80 0.02", "Nb 0.00 -2.07 -0.14", "S 1.62 -2.82 1.54", "S 1.69 -2.93 -1.64", "Nb 1.65 1.01 -0.11", "S 3.24 -0.01 1.54", "S 3.35 0.00 -1.60", "Nb 0.00 3.82 -0.03", "S 1.63 2.91 1.62", "S 1.69 2.92 -1.59", "Nb 3.29 -1.92 -0.03", "Nb 4.95 0.99 0.02", "Nb 3.34 3.81 0.03", "Nb -4.95 1.00 0.02", "S -3.23 -0.01 1.53", "S -3.34 0.00 -1.60", "Nb -3.30 -1.92 -0.03", "S -1.62 -2.82 1.54", "S -1.69 -2.93 -1.64"], "landing_from_below": ["Sb 0.03 0.02 -2.24", "Nb -1.62 0.95 0.07", "S 0.01 0.00 1.62", "Nb -3.29 3.82 -0.10", "S -1.69 2.90 1.55", "S -1.61 2.82 -1.62", "Nb 1.66 -4.76 -0.11", "Nb 0.01 -1.88 0.07", "S 1.67 -2.91 1.55", "S 1.64 -2.81 -1.62", "Nb 1.65 0.95 0.08", "S 3.36 0.01 1.56", "S 3.25 -0.02 -1.62", "Nb 0.00 3.80 -0.04", "S 1.69 2.90 1.56", "S 1.61 2.82 -1.62", "Nb 3.29 -1.90 -0.04", "Nb 4.93 0.95 -0.10", "Nb 3.29 3.79 -0.10", "Nb -4.96 0.97 -0.10", "S -3.35 0.02 1.54", "S -3.25 -0.01 -1.60", "Nb -3.29 -1.90 -0.04", "S -1.66 -2.91 1.54", "S -1.63 -2.81 -1.60"], "top_of_the_path": ["Sb 0.11 0.10 0.47", "Nb -2.26 1.35 0.56", "S -0.01 -0.27 -1.97", "Nb -3.43 3.94 0.02", "S -1.73 3.17 1.92", "S -1.66 2.79 -1.33", "Nb 1.72 -4.92 -0.17", "Nb -0.01 -2.29 -0.78", "S 1.52 -2.86 1.23", "S 1.95 -3.03 -1.86", "Nb 2.40 1.37 0.92", "S 3.64 -0.31 1.89", "S 3.22 0.12 -1.22", "Nb -0.02 3.87 0.21", "S 1.67 3.31 1.99", "S 1.67 2.72 -1.15", "Nb 3.40 -1.99 -0.04", "Nb 5.09 1.04 0.06", "Nb 3.42 3.91 0.04", "Nb -5.11 1.03 0.00", "S -3.52 -0.24 1.70", "S -3.32 0.11 -1.45", "Nb -3.43 -1.94 -0.16", "S -1.57 -2.83 1.17", "S -1.95 -3.03 -1.92"]}, "run_times": ["relaxation with rev-vdW-DF2 in our DFT code (3 atoms): 11 s on 8 vCPUs (AMD EPYC).", "starting structures, relaxed by the learned potential PET-MAD-S 1.6 (47 atoms): 49 s on 4 vCPUs (AMD EPYC).", "rev-vdW-DF2 relaxations in our DFT code, with searches for lower electronic states, 24 runs (47 to 48 atoms): 53 to 455 s each on 16 vCPUs (AMD EPYC, Intel Xeon).", "a search for resting places and paths, by the learned potential PET-MAD-S 1.6 (48 atoms): 1,487 s on 8 vCPUs (Intel Xeon).", "rev-vdW-DF2 climbing elastic band in our DFT code, with a search for lower electronic states at its top, 6 runs (48 atoms): 165 to 715 s each on 16 vCPUs (AMD EPYC, Intel Xeon).", "single points in our DFT code, with searches for lower electronic states, by rev-vdW-DF2, r²SCAN+rVV10, RPBE, 5 runs (1 to 48 atoms): 43 to 1,320 s each on 16 vCPUs (AMD EPYC, AMD EPYC 9755, Intel Xeon).", "single points in our DFT code, with searches for lower electronic states, by rev-vdW-DF2 (47 atoms): 113 s on 16 vCPUs (AMD EPYC).", "rev-vdW-DF2 relaxation of the solid metal in our DFT code (2 atoms): 15 s on 8 vCPUs (AMD EPYC)."]}